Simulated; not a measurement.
{"formula": "AgRhF4", "space_group": "P2_1/c", "property": "relaxed structure and formation energy", "method": {"name": "r²SCAN", "program": "dft", "known_error": "On oxides and halides in our tests, it missed measured formation enthalpies by 0.07 eV per atom and volumes by 1% on average. Its competing phases and elements may have used one too. Put on one zero, their energies agreed within 0.13 meV per atom in nine of ten, but about one magnetic run in fifty ended in another state."}, "notes": ["A learned potential took the relaxation's first steps, and DFT finished it. No distortion of lower symmetry was looked for, except any that an order of spins or orbitals brings, so the crystal may be unstable against one.", "The hull is built from a list of measured and predicted phases of these elements, in the same method. Most of those were relaxed by a learned potential and then loosely by DFT, which in a few left the potential's cell as it was.", "In our tests the cohesive energies of 22 transition metals missed by 0.4 eV per atom on average, and a compound carries its elements' errors in proportion.", "A label such as F1 counts that element's sites, in the structure's order.", "The formation energy is relative to fcc Ag, fcc Rh and F₂ molecules.", "Our list of phases has no other structure of this formula, so none was compared.", "r²SCAN puts Cu's and Ag's filled d levels too high, so such a compound's gap is typically 1 to 2 eV too narrow, and can close."], "values": {"formation_energy_eV_per_atom": -1.613, "energy_above_hull_meV_per_atom": 4, "cohesive_energy_eV_per_atom": 3.58, "band_gap_eV": 0.84, "gap_is_direct": false, "least_direct_gap_eV": 0.91, "density_g_per_cm3": 6.05, "volume_Å3_per_atom": 13.11, "magnetic_order": "none", "dimensions_of_bonding": 3, "is_polar": false, "nearest_neighbours_Å": {"Rh–F": 1.97, "Ag–F": 2.3}, "neighbours": {"Ag": "6 F (2 at 2.30, 2 at 2.39 and 2 at 2.80 Å) [2 more F at 3.22 Å]", "Rh": "6 F (2 at 1.97, 2 at 1.99 and 2 at 2.00 Å) [RhF₆ octahedron, angles 83 to 97°]", "F1": "1 Rh at 1.97 Å and 2 Ag at 2.30 and 2.39 Å", "F2": "2 Rh at 1.99 and 2.00 Å (129° apart) and 1 Ag at 2.80 Å"}, "shortest_distances_of_other_pairs_Å": {"Ag–Ag": 3.61, "Rh–Rh": 3.61, "Ag–Rh": 3.81}, "lowest_mixture_of_other_formulas": [{"formula": "Ag3RhF6", "space_group": "P2_1/c", "share_of_atoms": 0.556, "formation_energy_eV_per_atom": -1.463, "structure_is_by_analogy": true}, {"formula": "RhF3", "space_group": "R-3c", "share_of_atoms": 0.444, "formation_energy_eV_per_atom": -1.811, "structure_is_from": "the Materials Project"}], "energy_above_that_mixture_meV_per_atom": 4}, "structure": {"cell": {"a": 6.086, "b": 4.974, "c": 5.222, "beta": 95.63}, "sites": [["Ag", "2a", 0, 0, 0], ["Rh", "2d", 0.5, 0, 0.5], ["F", "4e", 0.1963, 0.1244, 0.4009], ["F", "4e", 0.3928, 0.6674, 0.3118]], "relaxed_in": "r²SCAN", "before_relaxation": {"source": "a guess, made by putting other elements into another crystal's structure, and relaxing or resizing it with learned potentials", "space_group": "P2_1/c", "cell": {"a": 6.121, "b": 4.919, "c": 5.331, "beta": 97.14}, "sites": [["Ag", "2a", 0, 0, 0], ["Rh", "2d", 0.5, 0, 0.5], ["F", "4e", 0.1961, 0.1268, 0.4008], ["F", "4e", 0.3932, 0.6715, 0.3013]]}}, "notes_on_the_results": {"notes": ["Through its 6 F, Ag shares corners with 4 Ag (Ag–F–Ag 100°) and 8 Rh. Through its 6 F, Rh shares corners with 8 Ag and 4 Rh (Rh–F–Rh 129°).", "The relaxed crystal is itself among the listed phases, one built by analogy with a form of LiCoF₄.", "No lower state came from starting with parallel or opposed spins.", "The band gap is indirect, from Γ to the zone-boundary point k = (0.5, 0, 0). The least direct gap lies at Γ. Here k is in the reciprocal axes of the conventional cell."]}, "run_times": {"relaxation_and_ground_state": ["The learned potential PET-MAD, first guess at the structure, which DFT may not use (12 atoms): 12 s on 4 vCPUs (AMD EPYC).", "r²SCAN single point, 5 runs (12 atoms): from 7 s (72 k-points, light settings) to 22 s (256 k-points) on 4 vCPUs (AMD EPYC), summing to 76 s.", "r²SCAN relaxation (12 atoms, 120 k-points, 6 steps): 8 s on 16 vCPUs (AMD EPYC).", "r²SCAN single point with band energies (12 atoms, 150 k-points, bands at 227 k-points): 11 s on 16 vCPUs (AMD EPYC).", "r²SCAN single point with band energies, 2 runs (12 atoms, 150 k-points): 12 s (bands at 11 k-points) and 15 s (bands at 21 k-points) on 4 vCPUs (AMD EPYC).", "Together these used 13 vCPU-minutes."]}}